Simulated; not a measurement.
{"formula": "Cr2Rh6Pt", "space_group": "C2/m", "property": "Bader charges", "method": {"name": "r²SCAN, with Bader's analysis of the density", "program": "our DFT code", "known_error": "In our tests on over 100 crystals, our DFT code's and VASP's mean charges of an element differed by 0.01 e in the median, and by about 0.3 e at most, in perchlorates, where our DFT code's match a calculation with all the electrons."}, "notes": ["A Bader charge is not an oxidation state: in a salt it's usually smaller, and in an alloy it also counts how the atoms share the space.", "Our own script averages the atoms' charges, and gives any maximum of the density on a bond between two like atoms of a non-metal or metalloid to those atoms.", "Electrons between the atoms, as in an electride, count as an atom's unless the density has a maximum there.", "The values leave out spin–orbit coupling.", "The remaining notes are on the crystal's structure and ground state.", "r²SCAN puts the magnetic metals Cr, Fe and Co too low in energy beside many of their compounds, so one that has been made can seem unstable, most of all where that element is among its competing phases.", "r²SCAN can give a metal moments that are too large, or that the real one lacks, and can choose the wrong order."], "structure": {"cell": {"a": 8.507, "b": 3.814, "c": 8.068, "beta": 108.6}, "sites": [["Cr", "4i", 0.3328, 0, 0.7771], ["Rh", "4i", 0.0022, 0, 0.6662], ["Rh", "4i", 0.3324, 0, 0.4477], ["Rh", "4i", 0.3357, 0, 0.1136], ["Pt", "2a", 0, 0, 0]], "relaxed_in": "r²SCAN", "starting_structure": "a calculated one from the Alexandria database"}, "values": {"mean_charges_e": {"Cr": 1.03, "Rh": -0.24, "Pt": -0.63}, "mean_basin_volumes_Å3": {"Cr": 9.6, "Rh": 14.7, "Pt": 16.8}}, "ground_state": {"method": "r²SCAN", "program": "our DFT code", "energy_above_hull_meV_per_atom": 46, "magnetic_order": "antiferromagnetic"}, "run_times": {"this_property": ["Our DFT code, r²SCAN single point with Bader charges (18 atoms, 350 k-points, spin-polarised): 1.8 min on 16 vCPUs (AMD EPYC)."]}}